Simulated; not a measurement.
{"formula": "Lu5Pb3", "space_group": "P6_3/mcm", "property": "relaxed structure and formation energy", "method": {"name": "r²SCAN", "program": "our DFT code", "known_error": "On alloys and other crystals with few anions or none in our tests, it missed measured formation enthalpies by 0.05 eV per atom and volumes by 1.5% on average. Its competing phases and elements may have used any of our builds. Put on one zero, their energies agreed within 0.13 meV per atom in nine of ten, but about one magnetic run in fifty ended in another state."}, "notes": ["A learned potential took the relaxation's first steps, and DFT finished it. No distortion of lower symmetry was looked for, except any that an order of spins or orbitals brings, so the crystal may be unstable against one.", "The values with spin–orbit coupling rest on a further run, with no atom moved. All the others leave it out. In our tests on six compounds, our DFT code and VASP differed by 0.01 eV per atom on average in the coupling's effect on the formation energy.", "The hull is built from a list of measured and predicted phases of these elements, in the same method. Most of those were relaxed by a learned potential and then loosely by DFT, which in a few left the potential's cell as it was.", "Without spin–orbit coupling, which lowers free atoms of Tl, Pb, Bi and Po, the cohesive energy is too high.", "The states at the Fermi level are averaged over about 0.1 eV.", "A label such as Lu1 counts that element's sites, in the structure's order.", "The formation energy is relative to hcp Lu (ferromagnetic in r²SCAN, unlike the real metal; the moments lower that metal by about 25 meV per Lu atom) and fcc Pb.", "Our list of phases has no other structure of this formula, so none was compared."], "values": {"formation_energy_eV_per_atom": -0.584, "energy_above_hull_meV_per_atom": 0, "cohesive_energy_eV_per_atom": 4.35, "band_gap_eV": 0.0, "states_at_fermi_level_per_eV_per_atom": 0.49, "unenhanced_sommerfeld_coefficient_mJ_per_K2_per_mol_of_atoms": 1.16, "density_g_per_cm3": 11.49, "volume_Å3_per_atom": 27.02, "magnetic_order": "none", "formation_energy_with_spin_orbit_eV_per_atom": -0.603, "band_gap_with_spin_orbit_eV": 0.0, "states_at_fermi_level_with_spin_orbit_per_eV_per_atom": 0.5, "dimensions_of_bonding": 3, "is_polar": false, "nearest_neighbours_Å": {"Lu–Pb": 3.02}, "neighbours": {"Lu1": "6 Pb at 3.15 Å and 8 Lu (2 at 3.22 and 6 at 3.80 Å)", "Lu2": "5 Pb (2 at 3.02, 1 at 3.26 and 2 at 3.51 Å) and 10 Lu (2 at 3.60, 4 at 3.80 and 4 at 3.83 Å)", "Pb": "9 Lu at 3.02 to 3.51 Å and 2 Pb at 3.72 Å"}, "lowest_mixture_of_other_formulas": [{"formula": "Lu4Pb3", "space_group": "I-43d", "share_of_atoms": 0.875, "formation_energy_eV_per_atom": -0.585, "structure_is_by_analogy": true}, {"formula": "Lu", "share_of_atoms": 0.125}], "energy_above_that_mixture_meV_per_atom": -73}, "structure": {"cell": {"a": 8.805, "c": 6.44}, "sites": [["Lu", "4d", "1/3", "2/3", 0], ["Lu", "6g", 0.2359, 0, 0.25], ["Pb", "6g", 0.606, 0, 0.25]], "relaxed_in": "r²SCAN", "before_relaxation": {"source": "a calculated one from the Materials Project", "space_group": "P6_3/mcm", "cell": {"a": 8.866, "c": 6.503}, "sites": [["Lu", "4d", "1/3", "2/3", 0], ["Lu", "6g", 0.2363, 0, 0.25], ["Pb", "6g", 0.605, 0, 0.25]]}}, "notes_on_the_results": {"notes": ["The relaxed crystal is itself among the listed phases, one from the Materials Project, and the Materials Project or the COD lists a sample in its space group.", "No lower state came from starting with parallel or opposed spins."]}, "run_times": {"relaxation_and_ground_state": ["Our DFT code, r²SCAN single point, 8 runs (16 atoms): from 20 s (96 k-points, light settings) to 69 s (96 k-points, spin-polarised, light settings) on 4 vCPUs (AMD EPYC), summing to 6.3 min.", "Our DFT code, r²SCAN single point, 3 runs (spin-polarised, light settings): from 14 s (16 atoms, 96 k-points) to 43 s (32 atoms, 48 k-points) on 16 vCPUs (AMD EPYC), summing to 86 s.", "Our DFT code, r²SCAN relaxation (16 atoms, 150 k-points, 5 steps): 18 s on 16 vCPUs (AMD EPYC).", "Our DFT code, r²SCAN single point with band energies (16 atoms, 150 k-points, bands at 68 k-points): 23 s on 16 vCPUs (AMD EPYC).", "Our DFT code, r²SCAN single point with density of states (16 atoms, 80 k-points, 640-point k-mesh for the density of states): 16 s on 16 vCPUs (AMD EPYC).", "Our DFT code, r²SCAN+SOC single point with density of states (16 atoms, 80 k-points, 640-point k-mesh for the density of states): 56 s on 16 vCPUs (AMD EPYC).", "Together these used 78 vCPU-minutes."]}}